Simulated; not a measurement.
{"formula": "CrTi6O12", "space_group": "P-1", "property": "electric field gradients and quadrupole couplings", "method": {"name": "r²SCAN+U (U = 1 eV on Cr and 1.4 eV on Ti)", "program": "dft", "known_error": "In our tests on 74 crystals, none a known magnet or with a U, 83 quadrupole couplings lay typically 10% from the measured ones, but small ones can be far off, and in four salts with nearly degenerate d orbitals Fe's Mössbauer splittings were mostly 1.6 to 3 times too large."}, "notes": ["The gradients are for atoms at rest. Vzz is the tensor's principal value of largest size. A coupling is the size of eQVzz/h, for the isotope's tabulated quadrupole moment Q (Stone, IAEA, INDC(NDS)-0833, 2021). A site's number counts its element's sites in the structure's order.", "The gradients are those of the magnetic state, whose order, uneven filling of the orbitals or slight distortion can give a site a gradient or an asymmetry that the structure's symmetry forbids. Where it makes a site's atoms differ, the largest is given. An NQR line leaves out the hyperfine field of that order, which would split it.", "The remaining notes are on the crystal's structure and ground state.", "In our tests on oxides, the gap in r²SCAN with a U missed measured ones by 0.5 eV on average, and was about as often too wide as too narrow.", "r²SCAN+U can choose the wrong magnetic order, or give one to a crystal that really has none.", "With a U, an order of the d orbitals can distort a crystal far more than it really does."], "caution": "Some of these results are doubtful; see the notes after them.", "values": {"sites": {"Cr1": {"Vzz_1e21_V_per_m2": 2.26, "asymmetry": 0.41, "isotope": "53Cr", "quadrupole_coupling_size_MHz": 8.21, "highest_NQR_line_MHz": 4.22}, "Cr2": {"Vzz_1e21_V_per_m2": 2.93, "asymmetry": 0.79, "isotope": "53Cr", "quadrupole_coupling_size_MHz": 10.6, "highest_NQR_line_MHz": 5.85}, "Ti1": {"Vzz_1e21_V_per_m2": 5.22, "asymmetry": 0.56, "Vzz_axis": "at 54° to its shortest bond (to O)", "isotope": "49Ti", "quadrupole_coupling_size_MHz": 31.1, "highest_NQR_line_MHz": 6.46}, "Ti2": {"Vzz_1e21_V_per_m2": 5.98, "asymmetry": 0.16, "Vzz_axis": "at 80° to its shortest bond (to O)", "isotope": "49Ti", "quadrupole_coupling_size_MHz": 35.7, "highest_NQR_line_MHz": 7.63}, "Ti3": {"Vzz_1e21_V_per_m2": 6.27, "asymmetry": 0.77, "Vzz_axis": "at 72° to its shortest bond (to O)", "isotope": "49Ti", "quadrupole_coupling_size_MHz": 37.5, "highest_NQR_line_MHz": 7.52}, "Ti4": {"Vzz_1e21_V_per_m2": 5.37, "asymmetry": 0.42, "Vzz_axis": "at 74° to its shortest bond (to O)", "isotope": "49Ti", "quadrupole_coupling_size_MHz": 32.1, "highest_NQR_line_MHz": 6.75}, "Ti5": {"Vzz_1e21_V_per_m2": 7.7, "asymmetry": 0.76, "Vzz_axis": "at 57° to its shortest bond (to O)", "isotope": "49Ti", "quadrupole_coupling_size_MHz": 46.0, "highest_NQR_line_MHz": 9.25}, "Ti6": {"Vzz_1e21_V_per_m2": 5.78, "asymmetry": 0.9, "Vzz_axis": "at 56° to its shortest bond (to O)", "isotope": "49Ti", "quadrupole_coupling_size_MHz": 34.5, "highest_NQR_line_MHz": 6.75}, "O1": {"Vzz_1e21_V_per_m2": -2.23, "asymmetry": 0.92, "isotope": "17O", "quadrupole_coupling_size_MHz": 1.38, "highest_NQR_line_MHz": 0.371}, "O2": {"Vzz_1e21_V_per_m2": -3.45, "asymmetry": 0.81, "isotope": "17O", "quadrupole_coupling_size_MHz": 2.13, "highest_NQR_line_MHz": 0.582}, "O3": {"Vzz_1e21_V_per_m2": -2.1, "asymmetry": 0.61, "isotope": "17O", "quadrupole_coupling_size_MHz": 1.3, "highest_NQR_line_MHz": 0.367}, "O4": {"Vzz_1e21_V_per_m2": 2.43, "asymmetry": 0.78, "isotope": "17O", "quadrupole_coupling_size_MHz": 1.51, "highest_NQR_line_MHz": 0.413}, "O5": {"Vzz_1e21_V_per_m2": 2.32, "asymmetry": 0.63, "isotope": "17O", "quadrupole_coupling_size_MHz": 1.44, "highest_NQR_line_MHz": 0.404}, "O6": {"Vzz_1e21_V_per_m2": -2.58, "asymmetry": 0.97, "isotope": "17O", "quadrupole_coupling_size_MHz": 1.6, "highest_NQR_line_MHz": 0.424}, "O7": {"Vzz_1e21_V_per_m2": -1.85, "asymmetry": 0.97, "isotope": "17O", "quadrupole_coupling_size_MHz": 1.15, "highest_NQR_line_MHz": 0.305}, "O8": {"Vzz_1e21_V_per_m2": -2.76, "asymmetry": 0.53, "isotope": "17O", "quadrupole_coupling_size_MHz": 1.71, "highest_NQR_line_MHz": 0.488}, "O9": {"Vzz_1e21_V_per_m2": -1.86, "asymmetry": 0.7, "isotope": "17O", "quadrupole_coupling_size_MHz": 1.15, "highest_NQR_line_MHz": 0.321}, "O10": {"Vzz_1e21_V_per_m2": -2.75, "asymmetry": 0.86, "isotope": "17O", "quadrupole_coupling_size_MHz": 1.71, "highest_NQR_line_MHz": 0.461}, "O11": {"Vzz_1e21_V_per_m2": 1.4, "asymmetry": 0.95, "isotope": "17O", "quadrupole_coupling_size_MHz": 0.869, "highest_NQR_line_MHz": 0.232}, "O12": {"Vzz_1e21_V_per_m2": 2.29, "asymmetry": 0.57, "isotope": "17O", "quadrupole_coupling_size_MHz": 1.42, "highest_NQR_line_MHz": 0.402}}}, "structure": {"cell": {"a": 5.836, "b": 5.886, "c": 11.752, "alpha": 100.12, "beta": 99.38, "gamma": 100.09}, "sites": [["Cr", "1a", 0, 0, 0], ["Cr", "1b", 0, 0, 0.5], ["Ti", "2i", 0.1309, 0.3077, 0.3034], ["Ti", "2i", 0.1467, 0.3197, 0.8015], ["Ti", "2i", 0.3024, 0.614, 0.0695], ["Ti", "2i", 0.3044, 0.6122, 0.5599], ["Ti", "2i", 0.3827, 0.8596, 0.3506], ["Ti", "2i", 0.4004, 0.854, 0.8341], ["O", "2i", 0.0422, 0.9181, 0.3334], ["O", "2i", 0.0825, 0.8776, 0.8479], ["O", "2i", 0.0841, 0.3217, 0.4706], ["O", "2i", 0.0919, 0.3153, 0.9602], ["O", "2i", 0.173, 0.5803, 0.2154], ["O", "2i", 0.1901, 0.5595, 0.7039], ["O", "2i", 0.3158, 0.9319, 0.5358], ["O", "2i", 0.3195, 0.9572, 0.0645], ["O", "2i", 0.4101, 0.1764, 0.7837], ["O", "2i", 0.4291, 0.1807, 0.2971], ["O", "2i", 0.4319, 0.5909, 0.9074], ["O", "2i", 0.439, 0.5794, 0.4154]], "relaxed_in": "r²SCAN+U (U = 1 eV on Cr and 1.4 eV on Ti)", "starting_structure": "a calculated one from the Alexandria database"}, "ground_state": {"method": "r²SCAN+U", "program": "dft", "energy_above_hull_meV_per_atom": 18, "magnetic_order": "ferromagnetic"}, "notes_on_the_results": {"notes": ["Where the asymmetry is near 1, Vzz's sign and axis say little.", "The remaining notes are on the crystal's structure and ground state.", "The crystal's relaxation began in space group R-3 with 19 atoms in the primitive cell, and didn't keep that symmetry.", "The electrons with a U may settle in several states, and this is the lowest that a search found in this cell."]}, "run_times": {"this_property": ["r²SCAN+U single point with electric field gradients (76 atoms, 50 k-points, spin-polarised): 7.0 min on 16 vCPUs (AMD EPYC)."]}}